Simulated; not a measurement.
{"material": "amorphous SiO₂/largely crystalline HfO₂ with an oxide layer of 75% Lu and 25% Gd", "family": "dipole layers between amorphous silica and largely crystalline hafnia", "design": {"dopant": "Lu", "codopant": "Gd", "share": 25}, "added_cations_1e14_per_cm2": {"Gd": 1.81, "Lu": 5.44}, "method": "Learned potentials made this structure. NEP89 quenched the two films, and PET-MAD relaxed them, and then, with every mass set to 25 u, melted the middle of the stack at 5000 K, held it at 3200 K for 4.5 ps, cooled it to 1400 K in 9 ps and then to 100 K, and relaxed it. r²SCAN in VASP at 420 eV (PAW, Γ point, dipole correction) then relaxed it for up to 12 steps, towards 0.12 eV/Å. Atoms tagged 0 stayed where the potentials put them, and those tagged 2 moved as one body. A threshold shift is the vacuum step of a blank, which is the same stack with a layer of HfO₂, less this stack's. The learned potential is poor for open 4f shells, so it melted Y in place of Gd, and only the DFT relaxation tells the two apart. There Gd is trivalent, with its 4f electrons held in the core, so their levels are left out of the gap. Our DFT code has no PAW file of Eu, Gd or Yb with 4f in the core, so VASP calculated these cells. The undoped ones are our DFT code's.", "check_against_measurements": "This method missed its check: for six elements, differences between mean shifts were 0.32 V off, where 0.25 was allowed and predicting no change gives 0.44. That supports a large change's direction, and not its size. The other quantities are unchecked. Measured with Gd alone, in other stacks: about −0.35 V from a cap of unknown dose, though +0.11 V without the gate's silicon overlayer (Caraveo-Frescas et al., Applied Physics Letters, 2012). No measured shift was compared for Lu.", "limits": "There is no silicon channel, gate metal or fixed charge, and the layer was put at the interface by hand. The potentials have no explicit long-range electrostatics. PET-MAD's energies favour large dipoles more than r²SCAN's do, so it probably exaggerates differences between layers. The slab's free faces can set its gap. The melt's height is fixed by an assumed volume for each oxide, which the added thickness mostly repeats.", "note": "This is one small glass. Its step scatters from glass to glass by 0.6 to 1.2 V, depending on the layer, so only the mean of many is a prediction. A state's shares are of its weight inside VASP's PAW spheres, and another division would give other shares.", "zero_of_the_shifts": "The blank only adds HfO₂ to HfO₂, which should shift nothing, yet its vacuum step lies 0.26 ± 0.05 V from that of the stack with no layer, for an unknown cause. So the zero of these shifts is unsure by about that much, and those from the blank were mostly more negative than the measured ones.", "threshold_shift_of_all_cells_V": {"mean": -0.373, "standard_error": 0.072, "cells": 128, "mean_from_the_stack_with_no_layer": -0.108}, "r2SCAN": {"vacuum_step_hafnia_less_silica_eV": -1.115, "slab_gap_eV": 3.976, "highest_filled_state_shares": {"Si": 0.0, "O": 0.95, "Hf": 0.0, "Lu": 0.04, "Gd": 0.0}, "lowest_empty_state_shares": {"Si": 0.0, "O": 0.14, "Hf": 0.86, "Lu": 0.0, "Gd": 0.0}, "threshold_shift_V": -0.501, "largest_force_left_eV_per_angstrom": 0.41, "dopants": {"Gd": {"effective_coordination_number": 5.26, "oxygen_bond_angstrom": 2.302, "share_of_its_oxygens_on_Si": 0.67, "share_of_its_oxygens_on_Hf": 0.42}, "Lu": {"effective_coordination_number": 5.71, "oxygen_bond_angstrom": 2.215, "share_of_its_oxygens_on_Si": 0.4, "share_of_its_oxygens_on_Hf": 0.67}}, "Si_O_Si_bridges": 41, "oxygens_on_one_Si": 14, "O_O_bonds": 0}, "structure_from_the_learned_potentials": {"cell_angstrom": [10.5, 10.5, 29.0], "elements": "Si O Si O O O O O O Si O O O O Si Si O Si O Si O O O O Si O Si Si O O Si O O Si Si Si O O O Si O Si O O O Si Si Si Si O O O O O O O O O O O Si Si O O Si O O Si O O O O Hf O O O O O O O O O O O Hf Hf Hf O Hf O O O O O Hf Hf O O Hf O Hf O O O Hf O O O O Hf Hf O O Hf O O O O Hf Hf O O Hf Hf O O Hf O O Hf O O O Hf Hf O O O Hf O Hf O Hf O O O Lu O Gd O O Lu O O Gd O O Lu Lu O O O Lu Lu", "tags": "11101010110010101110000110000110000010011010110111100110111000100001110011112122211211121222111221212222121122212221211121121112211112211221222211111111111111111111", "positions_angstrom": [[4.736, 9.554, 11.304], [10.453, 1.003, 10.175], [2.28, 8.088, 12.809], [9.895, 1.526, 6.12], [8.033, 4.588, 12.667], [2.95, 8.216, 5.398], [6.66, 2.527, 14.959], [3.954, 6.67, 8.822], [0.471, 1.798, 12.69], [9.909, 1.736, 11.526], [7.539, 0.433, 5.351], [5.524, 9.154, 5.322], [1.598, 7.238, 11.575], [8.316, 4.594, 7.763], [7.273, 0.48, 11.357], [4.426, 3.384, 8.645], [2.16, 2.31, 10.406], [7.021, 5.226, 8.608], [2.004, 1.121, 17.804], [0.412, 2.685, 6.662], [1.203, 8.597, 7.309], [1.874, 0.763, 8.287], [1.94, 2.366, 6.246], [6.438, 6.786, 8.423], [10.06, 6.391, 16.517], [10.326, 4.081, 6.098], [7.068, 9.426, 5.793], [8.041, 10.284, 8.392], [0.317, 2.795, 8.291], [5.199, 8.652, 10.016], [2.484, 0.944, 16.245], [9.375, 7.399, 7.343], [2.1, 6.208, 6.892], [9.219, 7.242, 5.726], [4.06, 9.236, 6.052], [2.875, 1.327, 7.097], [2.473, 2.421, 15.589], [3.12, 4.274, 8.317], [8.546, 5.795, 5.4], [8.792, 4.666, 11.229], [6.154, 9.988, 12.028], [1.636, 7.568, 6.119], [8.748, 0.661, 12.104], [5.764, 4.244, 8.292], [7.454, 4.954, 10.209], [3.582, 1.986, 11.146], [8.265, 1.59, 6.228], [5.068, 7.81, 8.647], [0.592, 6.755, 10.453], [4.529, 3.068, 10.235], [7.611, 10.26, 9.921], [0.289, 7.352, 5.193], [3.415, 0.221, 6.053], [1.203, 0.072, 15.75], [3.707, 8.737, 12.222], [9.588, 9.929, 8.056], [6.616, 7.522, 14.367], [3.994, 0.45, 10.844], [9.412, 3.199, 10.982], [7.849, 1.303, 7.807], [10.303, 8.498, 8.106], [2.657, 5.803, 8.366], [1.428, 5.861, 9.399], [7.112, 9.356, 7.425], [8.732, 4.411, 6.219], [4.313, 8.902, 7.603], [8.168, 8.371, 5.191], [1.077, 1.746, 9.304], [1.213, 9.193, 13.266], [10.458, 8.014, 9.641], [4.19, 2.051, 7.743], [7.878, 3.098, 5.726], [4.14, 5.014, 18.262], [4.22, 1.115, 20.01], [4.234, 7.488, 16.18], [0.43, 5.066, 16.016], [0.68, 4.339, 23.808], [4.148, 6.313, 20.071], [4.181, 4.34, 23.808], [0.681, 9.588, 23.808], [9.433, 1.93, 21.799], [0.434, 3.036, 18.953], [6.607, 1.2, 17.743], [7.681, 9.587, 23.808], [6.085, 1.983, 19.545], [7.935, 1.518, 16.108], [4.465, 9.142, 17.218], [4.182, 9.588, 23.808], [2.186, 7.299, 19.603], [5.932, 9.905, 21.988], [5.93, 1.932, 21.799], [9.432, 9.905, 21.988], [7.653, 0.702, 20.162], [3.982, 4.787, 16.164], [5.447, 6.17, 15.114], [2.43, 8.438, 23.379], [4.178, 7.148, 23.746], [2.442, 6.089, 18.059], [9.432, 3.188, 23.381], [7.889, 3.198, 19.588], [4.182, 5.773, 22.278], [7.683, 4.338, 23.809], [7.684, 7.146, 23.749], [4.183, 1.898, 23.755], [9.452, 7.136, 19.666], [2.431, 4.657, 21.99], [2.724, 8.82, 18.25], [5.198, 4.747, 13.719], [9.432, 4.652, 21.986], [5.932, 3.188, 23.382], [9.432, 8.437, 23.379], [5.699, 3.644, 18.444], [0.681, 7.146, 23.752], [4.183, 0.526, 22.283], [2.426, 7.184, 21.794], [6.855, 5.176, 16.071], [0.682, 1.897, 23.754], [6.719, 1.964, 11.304], [7.933, 8.448, 15.532], [7.472, 4.694, 18.207], [2.433, 1.935, 21.8], [8.542, 3.422, 16.97], [9.479, 1.896, 19.644], [2.431, 3.19, 23.383], [0.657, 0.754, 20.206], [0.438, 8.455, 19.468], [2.332, 1.938, 19.653], [5.933, 4.655, 21.99], [5.932, 7.181, 21.796], [6.083, 7.318, 19.777], [7.682, 5.846, 20.075], [0.651, 6.041, 20.201], [7.844, 8.354, 19.914], [7.683, 0.523, 22.281], [0.681, 5.775, 22.278], [5.933, 6.194, 18.153], [0.662, 7.584, 16.565], [7.682, 1.896, 23.75], [0.683, 0.525, 22.282], [6.464, 9.203, 16.598], [7.684, 5.772, 22.279], [9.435, 7.18, 21.796], [5.931, 8.438, 23.378], [2.433, 9.909, 21.991], [8.998, 6.611, 15.318], [2.706, 7.004, 13.927], [10.5, 0.247, 13.977], [5.455, 9.021, 18.978], [5.97, 3.802, 11.892], [3.147, 3.615, 19.171], [9.286, 5.963, 17.922], [2.338, 6.409, 15.874], [4.016, 2.505, 12.622], [9.866, 5.843, 11.04], [0.402, 2.997, 16.767], [8.973, 8.59, 17.373], [9.37, 0.804, 17.861], [8.33, 4.299, 14.844], [7.563, 9.827, 18.439], [3.94, 0.276, 16.133], [8.579, 10.268, 15.022], [9.568, 2.281, 15.102], [4.473, 3.023, 14.793], [0.504, 9.58, 17.66]]}, "structure_after_r2SCAN": {"cell_angstrom": [10.5, 10.5, 29.0], "elements": "Si O Si O O O O O O Si O O O O Si Si O Si O Si O O O O Si O Si Si O O Si O O Si Si Si O O O Si O Si O O O Si Si Si Si O O O O O O O O O O O Si Si O O Si O O Si O O O O Hf O O O O O O O O O O O Hf Hf Hf O Hf O O O O O Hf Hf O O Hf O Hf O O O Hf O O O O Hf Hf O O Hf O O O O Hf Hf O O Hf Hf O O Hf O O Hf O O O Hf Hf O O O Hf O Hf O Hf O O O Lu O Gd O O Lu O O Gd O O Lu Lu O O O Lu Lu", "tags": "11101010110010101110000110000110000010011010110111100110111000100001110011112122211211121222111221212222121122212221211121121112211112211221222211111111111111111111", "positions_angstrom": [[4.673, 9.55, 11.313], [10.424, 0.975, 10.135], [2.118, 8.216, 12.734], [9.895, 1.526, 6.12], [8.075, 4.532, 12.661], [2.95, 8.216, 5.398], [6.5, 2.405, 14.866], [3.954, 6.67, 8.822], [0.354, 1.9, 12.628], [9.831, 1.748, 11.439], [7.539, 0.433, 5.351], [5.524, 9.154, 5.322], [1.571, 7.3, 11.495], [8.316, 4.594, 7.763], [7.211, 0.466, 11.334], [4.426, 3.384, 8.645], [2.123, 2.311, 10.399], [7.015, 5.234, 8.604], [1.855, 0.904, 17.668], [0.412, 2.685, 6.662], [1.203, 8.597, 7.309], [1.874, 0.763, 8.287], [1.94, 2.366, 6.246], [6.425, 6.792, 8.412], [9.895, 6.334, 16.365], [10.326, 4.081, 6.098], [7.068, 9.426, 5.793], [8.041, 10.284, 8.392], [0.317, 2.795, 8.291], [5.149, 8.638, 10.036], [2.345, 0.754, 16.106], [9.375, 7.399, 7.343], [2.1, 6.208, 6.892], [9.219, 7.242, 5.726], [4.06, 9.236, 6.052], [2.875, 1.327, 7.097], [2.386, 2.247, 15.486], [3.12, 4.274, 8.317], [8.546, 5.795, 5.4], [8.769, 4.65, 11.19], [6.102, 9.975, 12.026], [1.636, 7.568, 6.119], [8.703, 0.648, 12.047], [5.764, 4.244, 8.292], [7.431, 4.998, 10.208], [3.546, 1.978, 11.122], [8.265, 1.59, 6.228], [5.06, 7.816, 8.656], [0.567, 6.739, 10.42], [4.503, 3.061, 10.231], [7.563, 10.24, 9.905], [0.289, 7.352, 5.193], [3.415, 0.221, 6.053], [1.024, -0.057, 15.605], [3.628, 8.77, 12.247], [9.588, 9.929, 8.056], [6.458, 7.303, 14.275], [3.96, 0.446, 10.808], [9.295, 3.166, 10.824], [7.849, 1.303, 7.807], [10.303, 8.498, 8.106], [2.657, 5.803, 8.366], [1.421, 5.853, 9.381], [7.112, 9.356, 7.425], [8.732, 4.411, 6.219], [4.313, 8.902, 7.603], [8.168, 8.371, 5.191], [1.059, 1.735, 9.295], [1.058, 9.396, 12.987], [10.396, 7.988, 9.628], [4.19, 2.051, 7.743], [7.878, 3.098, 5.726], [3.98, 4.793, 18.179], [4.068, 0.906, 19.867], [4.07, 7.281, 16.082], [0.137, 4.912, 15.822], [0.517, 4.133, 23.637], [4.007, 6.087, 19.913], [4.019, 4.134, 23.637], [0.518, 9.382, 23.637], [9.27, 1.724, 21.628], [0.288, 2.827, 18.901], [6.474, 0.992, 17.591], [7.519, 9.381, 23.636], [5.949, 1.771, 19.393], [7.777, 1.429, 15.971], [4.327, 8.936, 17.085], [4.02, 9.382, 23.637], [2.027, 7.1, 19.431], [5.77, 9.699, 21.817], [5.767, 1.726, 21.628], [9.27, 9.699, 21.816], [7.491, 0.464, 19.995], [3.878, 4.598, 16.106], [5.458, 5.977, 15.26], [2.268, 8.232, 23.208], [4.016, 6.942, 23.575], [2.288, 5.867, 17.922], [9.27, 2.982, 23.21], [7.727, 2.964, 19.471], [4.019, 5.567, 22.107], [7.521, 4.133, 23.638], [7.521, 6.94, 23.578], [4.02, 1.692, 23.584], [9.317, 6.886, 19.546], [2.269, 4.451, 21.819], [2.602, 8.619, 18.143], [5.097, 4.688, 13.78], [9.27, 4.446, 21.815], [5.769, 2.982, 23.211], [9.27, 8.231, 23.208], [5.564, 3.459, 18.348], [0.519, 6.94, 23.581], [4.02, 0.32, 22.112], [2.263, 6.978, 21.624], [6.951, 4.948, 16.018], [0.52, 1.691, 23.583], [6.664, 1.951, 11.274], [7.782, 8.383, 15.284], [7.341, 4.473, 18.086], [2.271, 1.729, 21.629], [8.466, 3.194, 16.93], [9.314, 1.675, 19.501], [2.269, 2.984, 23.212], [0.495, 0.513, 20.047], [0.26, 8.203, 19.248], [2.174, 1.691, 19.523], [5.77, 4.45, 21.819], [5.77, 6.975, 21.625], [5.949, 7.108, 19.596], [7.518, 5.624, 19.921], [0.508, 5.82, 20.048], [7.721, 8.109, 19.643], [7.52, 0.317, 22.11], [0.519, 5.569, 22.108], [5.774, 6.004, 17.941], [0.603, 7.401, 16.474], [7.519, 1.69, 23.579], [0.521, 0.319, 22.111], [6.318, 8.968, 16.451], [7.521, 5.566, 22.108], [9.272, 6.975, 21.626], [5.769, 8.232, 23.207], [2.27, 9.703, 21.82], [8.895, 6.575, 15.116], [2.303, 7.16, 13.938], [10.309, 0.324, 13.867], [5.332, 8.804, 18.821], [5.94, 3.817, 11.944], [2.972, 3.34, 18.94], [9.103, 5.863, 17.748], [2.229, 6.208, 15.737], [3.952, 2.482, 12.603], [9.883, 5.787, 11.018], [0.32, 2.827, 16.714], [8.878, 8.518, 17.025], [9.252, 0.593, 17.738], [8.503, 4.245, 14.799], [7.452, 9.618, 18.232], [3.775, 0.04, 15.996], [8.355, 10.243, 14.821], [9.461, 2.181, 14.989], [4.368, 2.909, 14.726], [0.358, 9.41, 17.51]]}, "run_times": ["melt and quench of 2 cells with the learned potential PET-MAD, 64 runs (164 atoms): 4,223 to 5,994 s each on 4 vCPUs (AMD EPYC).", "r²SCAN relaxation in VASP, 128 runs (164 atoms): 2,207 to 19,687 s each on 16 vCPUs (AMD EPYC, Intel Xeon).", "HSE06 single point in VASP, 4 runs (164 atoms): 1,446 to 2,193 s each on 16 vCPUs (AMD EPYC)."]}